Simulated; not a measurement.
{"material": "amorphous Al₆₆Ta₂₅Ti₉ oxide", "family": "amorphous high-κ oxides", "design": {"base": "Al", "second": "Ti", "second_percent": 9, "third": "Ta", "third_percent": 25, "fourth": null, "fourth_percent": 0, "nitrogen": 0}, "nominal_atomic_percent": {"Al": 23.61, "O": 64.22, "Ta": 8.94, "Ti": 3.22}, "method": "One cell of this glass, which learned potentials quenched from the melt and DFT then relaxed. One cell's values scatter about the glass's. Springs kept the hot anions from pairing. So fast a quench leaves more disorder than a real glass has, and the composition may really crystallise or unmix. VASP then calculated the cells in r²SCAN+rVV10 at one k-point, without spin. A cell counts as relaxed if no force is over 0.15 eV/Å. A learned potential proposes how the ions follow a strain or a field, and directions in which it slides are pinned. That can leave one cell's modulus a fifth too high. The moduli are Voigt's averages, an upper bound. Neighbours are counted within 1.32 times the cation's usual distance to its three nearest anions, and their means are over the cations. The mean bond length averages each kind of bond's median. The formation energy is from the elements' crystals and molecules, whose runs had their own cutoff and k-meshes, with no correction. The electrons' responses are plain r²SCAN's. The spectrum is of independent electrons on a finer mesh, with the empty bands raised by HSE06's shift. Tauc's line is fitted where α is 30,000 to 200,000 per cm, and no gap is given where it ends well below the cells' lowest transitions. The index is at 633 nm, from ε∞ in a finite field, with that spectrum's dispersion.", "check_against_measurements": {"summary": "Against measurements on dense films and bulk glasses of oxides and oxynitrides, this method's mean error, and its root-mean-square error in a change, were: density 1% low and 5% (45 cases); Young's modulus 18% low and 21% (29 cases); index 1% high and 3% (34 cases); dielectric constant κ 3% low and 37% (76 cases); Tauc gap 13% low and 23% (31 cases, and 1 with no value). Over amorphous materials of all sorts, they were 1% high and 2% for 50 bond lengths, and 1% high and 13% for 53 coordination numbers. No formation energy or thermal conductivity was compared.", "properties": {"density": {"bar": "met", "least_change_taken_as_resolved": "12%"}, "Young's modulus": {"bar": "missed, with an error in a change of 21% (23% among films), against a bar of 11% and 64% for predicting no change", "least_change_taken_as_resolved": "26%"}, "refractive index": {"bar": "missed, with an error in a change of 4.1% among films, against a bar of 3.5% and 19% for predicting no change", "least_change_taken_as_resolved": "7%"}, "dielectric constant κ": {"bar": "missed, with an error in a change of 37% (45% among films), against a bar of 15% and 90% for predicting no change", "least_change_taken_as_resolved": "57%"}, "Tauc gap": {"bar": "missed, with an error in a change of 23%, against a bar of 9% and 39% for predicting no change", "least_change_taken_as_resolved": "26%"}, "mean bond length": {"bar": "missed, with an error in a change of 2.7% among films, against a bar of 2% and 22% for predicting no change", "least_change_taken_as_resolved": "4%"}, "mean coordination number": {"bar": "missed, with an error in a change of 13% (15% among films), against a bar of 10% and 69% for predicting no change", "least_change_taken_as_resolved": "17%"}}}, "atoms_in_the_cell": {"Al": 23, "O": 63, "Ta": 9, "Ti": 3}, "density_g_per_cm3": 4.928, "youngs_modulus_gpa": 138.364, "mean_coordination": 5.057, "mean_bond_length_angstrom": 1.878, "formation_energy_ev_per_atom": -3.165, "bulk_modulus_gpa": 117.496, "shear_modulus_gpa": 53.065, "failures": [], "structure_from_the_learned_potential": {"cubic_cell_side_angstrom": 10.482, "positions_angstrom": {"Al": [[2.388, 9.097, 5.661], [9.919, 4.764, 3.33], [0.331, 2.904, 0.762], [9.201, 3.443, 9.03], [7.424, 8.92, 5.844], [1.14, 10.472, 2.878], [5.479, 1.083, 1.072], [9.728, 5.842, 0.754], [3.022, 2.458, 2.108], [9.25, 0.423, 6.249], [7.128, 5.562, 10.239], [3.497, 9.96, 1.458], [3.684, 0.248, 8.648], [3.254, 8.046, 8.551], [5.032, 5.209, 5.184], [2.209, 3.134, 9.336], [2.257, 5.075, 4.067], [5.93, 7.94, 8.543], [0.251, 4.473, 6.427], [0.786, 7.122, 6.915], [3.341, 5.252, 7.265], [5.051, 2.495, 6.511], [4.268, 5.756, 9.832]], "O": [[2.638, 1.744, 8.323], [4.058, 8.258, 1.813], [6.998, 9.301, 9.411], [9.191, 4.365, 7.359], [9.748, 6.465, 6.161], [5.428, 6.87, 4.325], [5.308, 1.336, 7.966], [10.373, 8.023, 8.237], [0.917, 2.865, 6.514], [0.07, 1.288, 2.045], [5.927, 7.073, 10.135], [1.463, 0.184, 4.811], [8.439, 7.072, 0.359], [9.161, 2.416, 0.235], [4.629, 9.144, 8.445], [7.705, 10.385, 7.038], [3.577, 8.866, 4.428], [0.575, 4.694, 4.634], [9.776, 10.364, 10.15], [7.047, 7.75, 7.131], [0.163, 0.333, 7.343], [6.843, 5.274, 5.562], [10.276, 9.253, 3.091], [4.758, 2.594, 1.626], [10.408, 4.361, 1.717], [3.04, 7.135, 10.02], [3.807, 5.572, 1.223], [7.926, 7.424, 4.719], [6.932, 1.161, 0.105], [3.301, 5.556, 5.394], [3.573, 2.155, 5.613], [7.133, 5.597, 8.421], [8.334, 4.248, 3.85], [8.051, 9.664, 1.491], [1.83, 9.17, 1.599], [1.47, 5.5, 7.206], [4.405, 6.591, 8.068], [8.776, 4.809, 10.109], [5.599, 4.6, 3.55], [4.161, 0.396, 0.013], [7.679, 1.666, 2.654], [9.144, 9.327, 5.455], [4.788, 4.209, 6.724], [6.394, 2.303, 5.425], [2.321, 7.972, 7.102], [5.613, 4.535, 10.286], [2.834, 3.727, 3.201], [0.685, 6.776, 0.59], [9.336, 6.426, 2.948], [0.467, 3.37, 9.411], [2.211, 9.593, 9.251], [1.934, 6.451, 3.022], [8.17, 2.072, 8.391], [0.977, 7.96, 5.21], [2.714, 0.785, 2.473], [5.221, 10.329, 2.292], [3.013, 10.319, 6.864], [2.108, 2.729, 0.618], [6.97, 5.286, 1.659], [3.212, 4.507, 8.954], [6.271, 9.579, 4.741], [9.113, 1.734, 5.147], [6.648, 7.688, 2.401]], "Ta": [[7.97, 5.943, 6.863], [2.314, 7.254, 1.389], [7.081, 6.043, 3.472], [9.838, 7.94, 4.25], [0.383, 9.683, 8.856], [8.775, 0.904, 1.297], [6.976, 0.699, 8.658], [5.164, 8.704, 3.512], [2.048, 1.415, 6.266]], "Ti": [[7.222, 8.292, 0.652], [7.738, 2.489, 4.318], [5.151, 4.451, 1.653]]}}, "structure_relaxed_by_dft": {"cubic_cell_side_angstrom": 10.465, "positions_angstrom": {"Al": [[2.383, 9.092, 5.652], [9.905, 4.759, 3.324], [0.334, 2.886, 0.773], [9.184, 3.426, 9.027], [7.424, 8.906, 5.817], [1.147, 10.459, 2.878], [5.475, 1.079, 1.066], [9.703, 5.835, 0.764], [3.025, 2.454, 2.117], [9.241, 0.429, 6.243], [7.126, 5.558, 10.231], [3.496, 9.941, 1.452], [3.689, 0.257, 8.63], [3.25, 8.049, 8.54], [5.015, 5.204, 5.18], [2.207, 3.134, 9.328], [2.24, 5.071, 4.068], [5.918, 7.905, 8.511], [0.244, 4.471, 6.427], [0.78, 7.12, 6.902], [3.325, 5.251, 7.259], [5.046, 2.491, 6.502], [4.27, 5.753, 9.819]], "O": [[2.638, 1.748, 8.31], [4.052, 8.234, 1.805], [7.0, 9.271, 9.382], [9.17, 4.356, 7.359], [9.731, 6.454, 6.143], [5.416, 6.859, 4.333], [5.29, 1.336, 7.945], [10.335, 8.007, 8.218], [0.923, 2.872, 6.506], [0.086, 1.302, 2.044], [5.892, 7.058, 10.124], [1.462, 0.179, 4.8], [8.406, 7.057, 0.354], [9.138, 2.406, 0.24], [4.635, 9.135, 8.431], [7.694, 10.364, 7.011], [3.563, 8.857, 4.412], [0.564, 4.702, 4.639], [9.758, 10.34, 10.152], [7.028, 7.744, 7.097], [0.169, 0.328, 7.338], [6.819, 5.262, 5.56], [10.259, 9.248, 3.069], [4.763, 2.586, 1.637], [10.388, 4.353, 1.713], [3.037, 7.122, 10.001], [3.802, 5.552, 1.229], [7.92, 7.404, 4.706], [6.927, 1.15, 0.102], [3.286, 5.556, 5.388], [3.583, 2.147, 5.591], [7.115, 5.629, 8.419], [8.318, 4.255, 3.851], [8.01, 9.641, 1.495], [1.821, 9.157, 1.589], [1.462, 5.499, 7.21], [4.404, 6.592, 8.048], [8.764, 4.798, 10.097], [5.586, 4.591, 3.542], [4.159, 0.405, 0.005], [7.665, 1.66, 2.664], [9.141, 9.322, 5.428], [4.768, 4.203, 6.717], [6.391, 2.308, 5.423], [2.317, 7.966, 7.092], [5.609, 4.523, 10.259], [2.794, 3.703, 3.224], [0.676, 6.767, 0.572], [9.31, 6.411, 2.913], [0.466, 3.346, 9.398], [2.217, 9.575, 9.241], [1.909, 6.438, 3.017], [8.161, 2.064, 8.369], [0.977, 7.95, 5.201], [2.721, 0.78, 2.47], [5.216, 10.299, 2.271], [3.012, 10.307, 6.856], [2.119, 2.732, 0.624], [6.969, 5.253, 1.653], [3.204, 4.511, 8.947], [6.277, 9.567, 4.712], [9.118, 1.743, 5.137], [6.636, 7.654, 2.397]], "Ta": [[7.957, 5.934, 6.852], [2.307, 7.239, 1.379], [7.071, 6.017, 3.47], [9.825, 7.926, 4.227], [0.385, 9.657, 8.852], [8.767, 0.892, 1.302], [6.962, 0.687, 8.638], [5.158, 8.679, 3.506], [2.052, 1.421, 6.257]], "Ti": [[7.187, 8.282, 0.648], [7.736, 2.493, 4.316], [5.16, 4.436, 1.64]]}}, "run_times": ["melt and quench on the learned potential PET-MAD-S 1.6 (with VASP's single points, to correct its pressure), 6 runs (98 to 100 atoms): 6,281 to 8,844 s each on 4 vCPUs (AMD EPYC).", "r²SCAN+rVV10 relaxation in VASP, 6 runs (98 to 100 atoms): 314 to 5,880 s each on 16 vCPUs (AMD EPYC).", "r²SCAN response to a field in VASP, 4 runs (98 to 100 atoms): 1,144 to 1,499 s each on 16 vCPUs (AMD EPYC, Intel Xeon).", "r²SCAN+rVV10 force constants in VASP, 4 runs (98 to 100 atoms): 557 to 1,176 s each on 16 vCPUs (AMD EPYC, Intel Xeon).", "r²SCAN+rVV10 elastic constants in VASP, 6 runs (98 to 100 atoms): 742 to 1,636 s each on 16 vCPUs (AMD EPYC, Intel Xeon).", "HSE06 levels in VASP, 4 runs (98 to 100 atoms): 195 to 298 s each on 16 vCPUs (AMD EPYC).", "r²SCAN optical spectrum in VASP, 4 runs (98 to 100 atoms): 579 to 932 s each on 16 vCPUs (AMD EPYC, Intel Xeon)."]}